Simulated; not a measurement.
{"formula": "Sr6BiFe(BO3)6", "space_group": "R-3", "property": "surface energy and band edges", "of": {"face": "(3 1 -4 2)", "termination": "2 O, with O at 0.15 Å beneath it as cut"}, "method": {"name": "r²SCAN+U (U = 2.5 eV on Fe) on a slab, with HSE06 for the band edges that are marked so", "program": "dft", "known_error": "Magnets with a gap are untested, and on ten faces of other crystals ionisation energies were on average 0.8 eV too low in r²SCAN and 0.4 eV off in HSE06, and up to 1.7 and 1.1 too low. No slab in those tests had a U."}, "notes": ["The slab was started in the crystal's magnetic order, and no other was tried at the face.", "The band edges are the crystal's own, and leave out the face's states in the gap.", "The moments are sizes, for each element's outermost atoms, however deep those lie. Each is within a sphere whose radius is about 0.4 of its atom's shortest bond, so a change in that bond at the face changes the value by that alone.", "The cut breaks 17.3 Sr–O (2.52 to 2.92 Å), 2.5 B–O (1.36 to 1.39 Å), 1.2 Bi–O (2.36 Å) and 1.2 Fe–O (2.03 Å) bonds per nm², for the two new faces together.", "With a U, the d or f electrons at a face may have several states, and no other was sought.", "The slab is bare and stoichiometric. A learned potential (PET-OMat) chose its cut and starting positions, from which r²SCAN+U relaxed it, with its middle held. A reconstruction may have been missed.", "The remaining notes are on the crystal's structure and ground state.", "In our tests on oxides, the gap in r²SCAN with a U missed measured ones by 0.5 eV on average, and was about as often too wide as too narrow.", "r²SCAN+U can choose the wrong magnetic order, or give one to a crystal that really has none."], "caution": "Some of these results are doubtful; see the notes after them.", "structure": {"cell": {"a": 12.272, "c": 9.237}, "sites": [["Sr", "18f", 0.0428, 0.4706, 0.3056], ["Bi", "3a", 0, 0, 0], ["Fe", "3b", 0, 0, 0.5], ["B", "18f", 0.0573, 0.1951, 0.2435], ["O", "18f", 0.004, 0.2613, 0.1915], ["O", "18f", 0.0349, 0.8678, 0.156], ["O", "18f", 0.0433, 0.1588, 0.3876]], "relaxed_in": "r²SCAN+U (U = 2.5 eV on Fe)", "starting_structure": "a calculated one from the Materials Cloud three-dimensional crystals database, as copied in the data set Massive Atomic Diversity", "slab": {"atoms": 256, "thickness_A": 19.9, "surface_cell": {"a": 7.73, "b": 20.92, "gamma": 89.0}}}, "values": {"surface_energy_J_per_m2": 1.14, "ionisation_energy_eV": 5.45, "electron_affinity_eV": 3.06, "ionisation_energy_hse06_eV": 5.99, "electron_affinity_hse06_eV": 2.72, "gap_at_face_eV": 1.04, "filled_surface_states_above_valence_top_eV": 1.2, "empty_surface_states_below_conduction_bottom_eV": 0.15, "tensile_surface_stress_averaged_over_directions_N_per_m": 0.3, "outer_atoms_move_out_from_slab_middle_A": {"O": {"least": -0.34, "greatest": -0.24}}, "moment_within_spheres_of_topmost_atoms_μB": {"Fe": 3.93}, "their_moment_within_spheres_in_the_crystal_μB": {"Fe": 4.05}}, "ground_state": {"method": "r²SCAN+U", "program": "dft", "energy_above_hull_meV_per_atom": 0, "magnetic_order": "ferromagnetic", "kind_of_order_is_decided_in_this_method": false}, "notes_on_the_results": {"notes": ["Relaxing forms new B–O bonds of 1.44 Å in place of severed ones.", "It moves B atoms by up to 1.0 Å, so the values are of a face that has rearranged, and may no longer end as it was cut.", "The face's states suggest that broken B–O bonds are left dangling, and a face that rebonds can have a far lower energy and other band edges.", "The surface stress isn't converged with thickness: a thinner slab gives 0.5 N/m.", "The values leave out spin–orbit coupling, which takes the crystal's gap from 2.39 to 2.34 eV, and can move both band edges.", "The remaining notes are on the crystal's structure and ground state.", "The magnetic order is undecided, since the lowest states are too close to rank with confidence. The spins lie 7.7 Å or more apart and hardly couple, so they would be paramagnetic at all but the lowest temperatures."]}, "run_times": {"this_property": ["The learned potential PET-OMat, first guess at the structure, which DFT may not use (32 atoms): 12 s on 4 vCPUs (AMD EPYC).", "The learned potential PET-OMat, screening and relaxations of candidate slabs, 6 runs: from 13 s (at most 96 atoms) to 21 min (at most 200 atoms, 8 faces) on 16 vCPUs, summing to 49 min.", "r²SCAN+U relaxation in a fixed cell, 4 runs (spin-polarised, cell with vacuum): from 1.8 min (64 atoms, 6 k-points, 7 steps) to 31 min (256 atoms, 6 k-points, 7 steps) on 16 vCPUs (Intel Xeon), summing to 47 min.", "r²SCAN+U single point, 12 runs (spin-polarised): from 14 s (32 atoms, 48 k-points) to 20 min (96 atoms, 49 k-points, cell with vacuum) on 16 vCPUs, summing to 60 min.", "r²SCAN+U single point with band energies, 2 runs (spin-polarised): 9 s (32 atoms, 3×3×3 k-mesh, bands at 1 k-point) and 27 min (256 atoms, 8 k-points, bands at 11 k-points, cell with vacuum) on 16 vCPUs (Intel Xeon).", "HSE06 single point with band energies (32 atoms, 3×3×3 k-mesh, bands at 3 k-points, spin-polarised): 75 s on 16 vCPUs (AMD EPYC).", "HSE06 single point (160 atoms, 3 k-points, spin-polarised, cell with vacuum): 18 min on 16 vCPUs (Intel Xeon).", "Together these used 54 vCPU-hours.", "These runs were for 4 cuts of its faces together."]}}